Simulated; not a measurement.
{"formula": "NaCuPuTeSe2", "space_group": "P2_1/m", "property": "orbital make-up of the electronic states", "method": {"name": "r²SCAN+rVV10, with Löwdin's projections of the states", "program": "our DFT code", "known_error": "In our tests on 61 crystals, our DFT code and VASP agreed within 0.05 eV on a centre and 1 point on a share nine times in ten, but another choice of orbitals often changes a share by 10 to 60% of itself, and typically moves a centre by 0.1 eV, or by 0.3 for an early metal's d and 0.7 for a metal's p."}, "notes": ["Our DFT code projects the states on free atoms' orbitals, made orthogonal by Löwdin's method, and our own script averages over energy, so counts and shares are approximate.", "A shell's centre is the mean energy of the middle 80% of its filled states, over all its element's atoms, and its marks are the means around their 10% and 90% points. Its count includes its share of the bonds, so a formally empty shell has one too.", "Energies are from the Fermi level, and states are counted down to −12 eV, or −17 for Pu 6d, Te 5s, Te 5p and Se 4p. A shell may have gaps between its marks, so its centre is a mean and needn't be a level. Weight in a distant band can pull a mark far out, and the centre too.", "In reality the 5f states of Pu are much changed by spin–orbit coupling and by correlation, which are left out, so their figures are only a rough guide.", "Densities of states are of both spins, and are converged to about 5%, except beside narrow peaks and in dips. Those at the Fermi level are averaged over about 0.1 eV, so beside a steep edge they take in its tail.", "The rest of the states lies in shells that aren't named, such as most elements' outer s, or in no orbital, as between the atoms. Most metals' empty p shells aren't projected on, so their neighbours' counts and shares take in part of that weight.", "The d shell of Pu is wide enough to take in part of the neighbours' states, so its weight in the filled states and at the Fermi level can be too high.", "These states are calculated without spin–orbit coupling, which would split Se 4p and Te 5p.", "The remaining notes are on the crystal's structure and ground state.", "A partly filled 5f shell has several states in r²SCAN, and a calculation can end in one that is up to 0.1 eV per atom above the lowest, with another gap and another ranking of the magnetic orders. In our tests, r²SCAN's volumes for metals with moments on plutonium ran from 6% too small to 10% too large.", "The ground state's moments on plutonium are the spins alone, without the orbital moments that spin–orbit coupling brings. The real moments on plutonium, and their order, may be quite different, and in many such metals they vanish.", "DFT can miss strong correlation in the 5f bands of plutonium, so the real states at the Fermi level may be quite different.", "r²SCAN+rVV10 can give a metal moments that are too large, or that the real one lacks, and can choose the wrong order."], "caution": "The crystal's structure or ground state is in some doubt; see the notes after the results.", "values": {"filled_shells": {"Cu 3d": {"electrons_per_atom": 9.7, "centre_eV": -2.37, "lower_mark_eV": -3.5, "upper_mark_eV": -1.0}, "Pu 6d": {"electrons_per_atom": 2.4, "centre_eV": null, "lower_mark_eV": null, "upper_mark_eV": -1.3}, "Pu 5f": {"electrons_per_atom": 5.2, "centre_eV": -1.39, "lower_mark_eV": -2.4, "upper_mark_eV": -0.4}, "Te 5s": {"electrons_per_atom": 1.8, "centre_eV": -10.94, "lower_mark_eV": -11.3, "upper_mark_eV": -7.4}, "Te 5p": {"electrons_per_atom": 4.5, "centre_eV": -2.37, "lower_mark_eV": -4.4, "upper_mark_eV": -0.5}, "Se 4p": {"electrons_per_atom": 4.6, "centre_eV": -2.59, "lower_mark_eV": -3.9, "upper_mark_eV": -1.1}}, "states_at_the_fermi_level_per_eV_per_atom": 0.44, "mean_states_per_eV_per_atom_in_ranges_from_the_fermi_level": {"−1.5 to 0 eV": 0.92, "−0.3 to 0 eV": 0.37, "0 to 0.3 eV": 0.61, "0 to 1.5 eV": 0.33}, "shares_at_the_fermi_level_percent": {"Pu 5f": 76, "Te 5p": 11, "Cu 3d": 6, "Se 4p": 3, "Pu 6d": 2, "the rest": 2}, "states_at_the_fermi_level_per_eV_per_atom_of_its_element": {"Cu 3d": 0.15, "Pu 6d": 0.064, "Pu 5f": 2.03, "Te 5s": 0.003, "Te 5p": 0.29, "Se 4p": 0.044}}, "structure": {"cell": {"a": 8.224, "b": 4.068, "c": 9.485, "beta": 103.01}, "sites": [["Na", "2e", 0.184, 0.25, 0.2123], ["Cu", "2e", 0.0776, 0.25, 0.579], ["Pu", "2e", 0.675, 0.25, 0.1587], ["Te", "2e", 0.752, 0.25, 0.4875], ["Se", "2e", 0.0902, 0.25, 0.8452], ["Se", "2e", 0.5719, 0.25, 0.8483]], "relaxed_in": "r²SCAN+rVV10", "starting_structure": "a calculated one from the Open Quantum Materials Database"}, "ground_state": {"method": "r²SCAN+rVV10", "program": "our DFT code", "energy_above_hull_meV_per_atom": 50, "magnetic_order": "ferromagnetic", "kind_of_order_is_decided_in_this_method": false}, "notes_on_the_results": {"notes": ["Part of Pu 6d lies far down, among the s bands, which pull its lower mark down to −12.6 eV, and can pull its centre too, which comes out at −4.34 eV, so neither is given as a value.", "Within 1.5 eV of the Fermi level the density of states, per eV and atom and averaged over about 0.1 eV, is highest (1.65) at the lower end of that range. Within 1.5 eV of the Fermi level it is lowest (0.003) at +1.45 eV.", "The remaining notes are on the crystal's structure and ground state.", "The magnetic order is undecided, since an order that lay near or below parallel spins in rougher runs has no final run on this structure.", "A distortion to a lower symmetry strains the crystal by up to 0.8% and shifts atoms by up to 0.02 Å, which is averaged out in the structure that is given."]}, "run_times": {"this_property": ["Our DFT code, r²SCAN+rVV10 single point with density of states (24 atoms, 100 k-points, 448-point k-mesh for the density of states, spin-polarised): 41 min on 32 vCPUs (Intel Xeon)."]}}